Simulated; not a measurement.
{"material": "Mo₃P on AlSb(110)", "family": "metallic compounds on III–V and II–VI semiconductors", "design": {"semiconductor": "AlSb", "face": "(110)", "contact": "Mo3P"}, "name": "Mo₃P on AlSb(110)", "semiconductor": "AlSb", "semiconductor_face": "(110)", "contact": "Mo3P", "contact_structure": "relaxed from COD 4333614", "contact_space_group": "I-42m", "spin": "none, so any magnetic order is left out", "terminating_element": null, "segregated_element": null, "method": "Periodic cells of alternating semiconductor and contact, each with two interfaces and its own orientation of the contact, which takes the strain. The learned potential PET-MAD chose each cell's endings and arrangement. Our DFT code then relaxed all but the semiconductor's middle in r²SCAN (PAW, 480 eV). A barrier joins r²SCAN's Fermi level to the bulk's HSE06 band edges through the electrostatic potential in that middle, with spin–orbit coupling in the valence edge. It and the interface energy are means of the cell's two interfaces. The interface energy is against the bulk semiconductor and the strained contact, whose strain energy is the learned potential's, at the chemical potentials given, which are in the middle of any range that is left free, and against the pure element for any added atoms. That with no reservoir has each cell at the potentials that favour it least, of those that the two crystals allow. A relaxation has settled once its forces are under 0.12 eV/Å and the next step promises under 0.03 eV, or once they are under 0.35 eV/Å and two steps have gained under 0.03 eV.", "check_against_measurements": {"summary": "This method failed its comparison with measurements on such contacts. Against 47 published barriers of cleanly laid contacts on III–V crystals, nearly all pure metals and two on an antimony-covered face, it was 0.30 eV off (root mean square), and 0.19 eV too low on average. The difference between two contacts on one crystal was 0.22 eV off, which is worse than the 0.17 eV of predicting none, though the difference between two semiconductors under one metal did beat that. These compounds, the ordered alloys and interface energies are unchecked. So these values are this method's, and aren't known to be a real contact's.", "properties": {}}, "notes": ["every interface is clean and at 0 K; the search lets the outer 3 to 4 Å of each crystal mix, which for a reactive metal can take up most or all of the contact, as that may be only 11 Å thick", "the search is short and can miss the lowest arrangement, and the barriers have no image lowering or band bending", "the k-mesh is shifted to leave out the zone's centre, so states at a band's very edge aren't sampled; a negative barrier means that the Fermi level lies in the band, and its size is rough", "VASP supplied the band edges' small steps from the k-mesh to the true extrema, and the spin–orbit shift"], "caution": "Some of these results are doubtful; see the notes after them.", "electron_barrier_eV": 0.94, "hole_barrier_eV": 0.63, "hse06_band_gap_eV": 1.57, "interface_energy_J_per_m2": 1.23, "interface_energy_with_no_reservoir_J_per_m2": 1.42, "values_are": "means over the cells", "cells_without_a_result": 0, "barrier_standard_error_eV": 0.07, "barrier_standard_error_is": "from the 0.14 eV by which such a contact's cells usually scatter", "chemical_potentials_against_the_elements_eV": {"Al": -0.27, "Sb": -0.27, "Mo": -0.24, "P": -0.72}, "cells": [{"contact_face": "(101)", "contact_strains_percent": [4.6, -3.5], "area_angstrom2": 108.0, "formula": "Al49Mo83P29Sb48", "electron_barrier_eV": 0.93, "hole_barrier_eV": 0.64, "interface_energy_J_per_m2": 1.17, "k_mesh": [4, 2, 1], "largest_force_eV_per_angstrom": 0.099, "relaxation_settled": true, "thickest_mixed_layer_angstrom": 1.6, "contact_atoms": 112, "contact_atoms_over_3.6_angstrom_from_the_semiconductors": 75, "structure_from_the_learned_potential": {"lattice_angstrom": [[4.37, 6.18, 0.0], [-13.11, 6.18, 0.0], [2.758, 2.136, 41.244]], "species": ["Mo", "Mo", "P", "P", "Mo", "P", "P", "Mo", "Mo", "Mo", "Mo", "Mo", "P", "P", "Mo", "Mo", "Mo", "Mo", "Mo", "Mo", "Mo", "Mo", "Mo", "Al", "Mo", "Mo", "P", "Al", "Sb", "Al", "Sb", "Al", "P", "Al", "Sb", "Sb", "Sb", "Al", "Sb", "Sb", "Al", "Al", "Sb", "Al", "Sb", "Sb", "Al", "Al", "Al", "Al", "Sb", "Sb", "Al", "Al", "Al", "Al", "Sb", "Sb", "Sb", "Sb", "Al", "Al", "Al", "Al", "Sb", "Sb", "Sb", "Sb", "Al", "Al", "Al", "Al", "Sb", "Sb", "Sb", "Sb", "Al", "Al", "Al", "Al", "Sb", "Sb", "Sb", "Sb", "Al", "Al", "Al", "Al", "Sb", "Sb", "Sb", "Sb", "Al", "Al", "Al", "Al", "Sb", "Sb", "Sb", "Sb", "Al", "Sb", "Sb", "Al", "Sb", "Al", "Sb", "Al", "Sb", "Al", "Al", "Al", "Al", "Sb", "Sb", "Sb", "Sb", "Sb", "Al", "Sb", "Al", "Sb", "Al", "Al", "P", "P", "P", "Mo", "Mo", "Mo", "Mo", "Mo", "Mo", "Mo", "Mo", "Mo", "Mo", "Mo", "Mo", "P", "P", "Mo", "Mo", "Mo", "Mo", "Mo", "Mo", "P", "P", "P", "P", "Mo", "Mo", "Mo", "Mo", "Mo", "Mo", "P", "P", "Mo", "Mo", "Mo", "Mo", "Mo", "Mo", "Mo", "Mo", "Mo", "Mo", "Mo", "Mo", "P", "P", "Mo", "Mo", "Mo", "Mo", "Mo", "Mo", "P", "P", "P", "P", "Mo", "Mo", "Mo", "Mo", "Mo", "Mo", "P", "P", "Mo", "Mo", "Mo", "Mo", "Mo", "Mo", "Mo", "Mo", "Mo", "Mo", "Mo", "Mo", "P", "P", "Mo", "Mo", "Mo", "Mo"], "cartesian_positions_angstrom": [[-1.615, 3.966, -16.324], [-8.116, 7.087, -16.194], [0.419, 5.415, -16.133], [-11.422, 6.208, -16.211], [-3.707, 8.374, -16.103], [-6.11, 8.496, -16.114], [-4.946, 3.069, -16.154], [2.877, 5.239, -16.035], [-7.847, 10.091, -15.6], [-1.292, 6.994, -15.534], [-10.356, 8.391, -15.52], [-3.947, 5.239, -15.45], [-8.056, 4.91, -15.053], [-1.399, 1.976, -14.876], [0.687, 3.45, -14.634], [-6.009, 6.53, -14.523], [-10.085, 5.977, -14.183], [-12.764, 6.625, -14.126], [-6.337, 3.556, -14.126], [1.446, 6.337, -14.072], [-3.569, 2.833, -14.106], [-5.245, 9.437, -13.994], [-1.388, 4.83, -13.797], [-3.386, 7.23, -13.808], [-8.192, 8.155, -13.61], [-9.847, 10.45, -13.602], [-7.385, 10.526, -13.202], [-4.592, 4.912, -12.64], [-0.894, 7.363, -12.574], [-7.942, 5.504, -12.611], [-10.895, 8.101, -12.446], [0.801, 4.616, -12.194], [-2.432, 3.502, -12.16], [-3.293, 9.081, -11.913], [-5.885, 7.678, -11.874], [3.159, 6.612, -11.815], [-8.854, 10.79, -9.91], [-6.499, 9.461, -9.897], [-8.652, 4.848, -9.904], [-4.468, 4.698, -9.847], [-2.222, 3.256, -9.795], [-10.914, 9.065, -9.777], [0.111, 4.51, -9.634], [-2.206, 9.268, -9.614], [-6.55, 7.848, -7.701], [-2.161, 1.569, -7.702], [-8.782, 12.292, -7.673], [-4.44, 6.213, -7.647], [-8.672, 6.231, -7.616], [0.069, 6.211, -7.6], [-10.93, 7.597, -7.587], [-2.19, 7.63, -7.568], [-6.555, 9.27, -5.463], [-6.555, 3.09, -5.463], [-10.925, 9.27, -5.463], [-2.185, 3.09, -5.463], [-8.74, 4.635, -5.463], [-4.37, 4.635, -5.463], [-8.74, 10.816, -5.463], [0.0, 4.635, -5.463], [-8.74, 6.18, -3.278], [-4.37, 6.18, -3.278], [0.0, 0.0, -3.278], [0.0, 6.18, -3.278], [-6.555, 7.725, -3.278], [-2.185, 7.725, -3.278], [-10.925, 7.725, -3.278], [-2.185, 1.545, -3.278], [-6.555, 9.27, -1.092], [-6.555, 3.09, -1.092], [-10.925, 9.27, -1.092], [-2.185, 3.09, -1.092], [-8.74, 4.635, -1.092], [-4.37, 4.635, -1.092], [-8.74, 10.816, -1.092], [0.0, 4.635, -1.092], [-8.74, 6.18, 1.092], [-4.37, 6.18, 1.092], [0.0, 0.0, 1.092], [0.0, 6.18, 1.092], [-6.555, 7.725, 1.092], [-2.185, 7.725, 1.092], [-10.925, 7.725, 1.092], [-2.185, 1.545, 1.092], [-6.555, 9.27, 3.278], [-6.555, 3.09, 3.278], [2.185, 3.09, 3.278], [-2.185, 3.09, 3.278], [-8.74, 4.635, 3.278], [-4.37, 4.635, 3.278], [-8.74, 10.816, 3.278], [0.0, 4.635, 3.278], [-8.74, 6.18, 5.463], [-4.37, 6.18, 5.463], [0.0, 0.0, 5.463], [0.0, 6.18, 5.463], [-6.555, 7.725, 5.463], [-2.185, 7.725, 5.463], [-10.925, 7.725, 5.463], [-2.185, 1.545, 5.463], [-6.549, 3.234, 7.479], [-8.822, 4.559, 7.587], [-4.325, 4.637, 7.605], [-6.675, 9.25, 7.669], [-8.808, 10.837, 7.688], [-10.908, 9.186, 7.698], [0.072, 4.606, 7.698], [-2.14, 3.079, 7.701], [-2.025, 7.75, 9.474], [-4.317, 6.388, 9.581], [-8.739, 5.944, 9.828], [0.167, 6.28, 9.806], [-0.163, 0.111, 9.821], [-10.887, 7.553, 9.875], [-6.666, 7.656, 9.866], [-2.162, 1.861, 10.09], [-4.41, 10.148, 11.838], [3.03, 5.196, 11.987], [-2.504, 8.256, 11.961], [-3.918, 5.774, 12.137], [-10.529, 8.766, 12.238], [-0.609, 5.231, 12.296], [-7.352, 8.324, 12.423], [-0.89, 2.389, 13.05], [-7.32, 5.802, 13.427], [-4.96, 2.681, 13.422], [-11.548, 5.759, 13.523], [-9.414, 6.931, 13.825], [-2.897, 3.92, 13.784], [1.238, 7.07, 13.886], [-8.7, 9.825, 14.135], [-5.785, 9.97, 14.12], [-2.069, 6.822, 14.166], [-2.915, 9.502, 14.352], [3.682, 6.27, 14.446], [-5.231, 5.194, 14.468], [1.29, 2.033, 14.514], [-0.242, 4.543, 14.926], [-6.784, 7.69, 15.004], [-4.293, 7.472, 15.095], [2.232, 4.227, 15.183], [-1.526, 2.449, 15.789], [-8.132, 5.55, 15.808], [-4.508, 2.541, 15.808], [-11.052, 5.65, 15.916], [-9.51, 8.155, 16.154], [-2.967, 5.036, 16.18], [-0.922, 6.424, 16.353], [-7.479, 9.551, 16.426], [-6.273, 4.077, 16.474], [0.295, 1.008, 16.534], [1.472, 6.196, 16.436], [-5.049, 9.284, 16.628], [-2.712, 7.96, 17.031], [-9.289, 11.056, 17.081], [1.221, 3.207, 17.236], [-5.321, 6.303, 17.143], [-2.924, 3.104, 17.697], [-9.48, 6.229, 17.742], [-0.777, 4.516, 18.003], [-7.318, 7.591, 17.996], [-1.228, 1.472, 18.357], [-7.734, 4.579, 18.353], [-6.572, 10.39, 18.608], [0.005, 7.302, 18.549], [-11.712, 6.844, 18.68], [-5.132, 3.76, 18.622], [-9.706, 8.863, 18.873], [-3.173, 5.776, 18.85], [1.819, 5.194, 19.191], [-4.71, 8.278, 19.21], [-8.816, 11.1, 19.522], [-2.227, 7.996, 19.49], [0.559, 3.075, 20.032], [-5.993, 6.16, 19.996], [-2.433, 3.12, 20.14], [-8.998, 6.192, 20.142], [-0.934, 5.616, 20.528], [-7.499, 8.696, 20.551], [1.15, 6.999, 20.725], [-5.414, 10.07, 20.756], [-10.748, 7.763, 20.775], [-4.198, 4.655, 20.759], [-0.808, 0.588, 20.935], [-7.353, 3.657, 20.92], [-5.001, 2.359, 21.387], [-11.561, 5.466, 21.382], [-9.813, 9.991, 21.542], [-3.251, 6.886, 21.521], [-0.84, 3.656, 22.002], [-7.392, 6.713, 21.97], [1.28, 5.078, 22.309], [-5.265, 8.153, 22.321], [0.905, 2.074, 22.646], [-5.652, 5.144, 22.608], [-8.88, 4.767, 22.897], [-2.318, 1.701, 22.905], [-9.573, 7.452, 22.913], [-3.039, 4.338, 22.941], [-7.526, 9.509, 23.198], [-1.051, 6.384, 23.188], [3.894, 5.8, 23.541], [-2.652, 8.885, 23.525], [-11.073, 5.586, 23.78], [-4.528, 2.43, 23.848], [-10.433, 9.83, 24.35], [-3.88, 6.723, 24.284], [-0.346, 3.681, 24.438], [-6.92, 6.777, 24.376]]}, "structure_relaxed_in_r2scan": {"lattice_angstrom": [[4.37, 6.18, 0.0], [-13.11, 6.18, 0.0], [2.663, 2.22, 41.241]], "species": ["Mo", "Mo", "P", "P", "Mo", "P", "P", "Mo", "Mo", "Mo", "Mo", "Mo", "P", "P", "Mo", "Mo", "Mo", "Mo", "Mo", "Mo", "Mo", "Mo", "Mo", "Al", "Mo", "Mo", "P", "Al", "Sb", "Al", "Sb", "Al", "P", "Al", "Sb", "Sb", "Sb", "Al", "Sb", "Sb", "Al", "Al", "Sb", "Al", "Sb", "Sb", "Al", "Al", "Al", "Al", "Sb", "Sb", "Al", "Al", "Al", "Al", "Sb", "Sb", "Sb", "Sb", "Al", "Al", "Al", "Al", "Sb", "Sb", "Sb", "Sb", "Al", "Al", "Al", "Al", "Sb", "Sb", "Sb", "Sb", "Al", "Al", "Al", "Al", "Sb", "Sb", "Sb", "Sb", "Al", "Al", "Al", "Al", "Sb", "Sb", "Sb", "Sb", "Al", "Al", "Al", "Al", "Sb", "Sb", "Sb", "Sb", "Al", "Sb", "Sb", "Al", "Sb", "Al", "Sb", "Al", "Sb", "Al", "Al", "Al", "Al", "Sb", "Sb", "Sb", "Sb", "Sb", "Al", "Sb", "Al", "Sb", "Al", "Al", "P", "P", "P", "Mo", "Mo", "Mo", "Mo", "Mo", "Mo", "Mo", "Mo", "Mo", "Mo", "Mo", "Mo", "P", "P", "Mo", "Mo", "Mo", "Mo", "Mo", "Mo", "P", "P", "P", "P", "Mo", "Mo", "Mo", "Mo", "Mo", "Mo", "P", "P", "Mo", "Mo", "Mo", "Mo", "Mo", "Mo", "Mo", "Mo", "Mo", "Mo", "Mo", "Mo", "P", "P", "Mo", "Mo", "Mo", "Mo", "Mo", "Mo", "P", "P", "P", "P", "Mo", "Mo", "Mo", "Mo", "Mo", "Mo", "P", "P", "Mo", "Mo", "Mo", "Mo", "Mo", "Mo", "Mo", "Mo", "Mo", "Mo", "Mo", "Mo", "P", "P", "Mo", "Mo", "Mo", "Mo"], "cartesian_positions_angstrom": [[-1.454, 3.962, -16.197], [-7.946, 7.132, -16.192], [0.534, 5.452, -16.1], [-11.298, 6.228, -16.154], [-3.547, 8.495, -16.144], [-5.93, 8.596, -16.186], [-4.777, 3.17, -16.177], [2.981, 5.273, -16.02], [-7.755, 10.101, -15.605], [-1.169, 7.092, -15.566], [-10.277, 8.445, -15.491], [-3.769, 5.34, -15.502], [-7.948, 4.946, -14.998], [-1.306, 1.928, -14.86], [0.806, 3.466, -14.653], [-5.859, 6.659, -14.591], [-9.869, 6.12, -14.142], [-12.648, 6.675, -14.118], [-6.177, 3.659, -14.131], [1.518, 6.338, -14.03], [-3.431, 2.905, -14.14], [-5.138, 9.457, -14.002], [-1.57, 5.142, -13.766], [-3.241, 7.349, -13.822], [-8.181, 8.224, -13.577], [-9.696, 10.464, -13.589], [-7.21, 10.622, -13.261], [-4.356, 5.055, -12.664], [-0.709, 7.53, -12.516], [-7.731, 5.584, -12.577], [-10.875, 8.173, -12.42], [0.545, 4.691, -12.228], [-2.227, 3.575, -12.188], [-3.24, 9.18, -11.947], [-5.862, 7.747, -11.889], [3.203, 6.659, -11.794], [-8.865, 10.748, -9.91], [-6.463, 9.49, -9.853], [-8.679, 4.942, -9.904], [-4.44, 4.66, -9.872], [-2.189, 3.196, -9.816], [-10.917, 9.021, -9.764], [0.135, 4.488, -9.625], [-2.24, 9.31, -9.634], [-6.531, 7.842, -7.688], [-2.163, 1.56, -7.682], [-8.785, 12.288, -7.681], [-4.414, 6.187, -7.678], [-8.664, 6.242, -7.588], [0.052, 6.212, -7.612], [-10.93, 7.592, -7.558], [-2.195, 7.661, -7.589], [-6.555, 9.27, -5.463], [-6.555, 3.09, -5.463], [-10.925, 9.27, -5.463], [-2.185, 3.09, -5.463], [-8.74, 4.635, -5.463], [-4.37, 4.635, -5.463], [-8.74, 10.816, -5.463], [0.0, 4.635, -5.463], [-8.74, 6.18, -3.278], [-4.37, 6.18, -3.278], [0.0, 0.0, -3.278], [0.0, 6.18, -3.278], [-6.555, 7.725, -3.278], [-2.185, 7.725, -3.278], [-10.925, 7.725, -3.278], [-2.185, 1.545, -3.278], [-6.555, 9.27, -1.092], [-6.555, 3.09, -1.092], [-10.925, 9.27, -1.092], [-2.185, 3.09, -1.092], [-8.74, 4.635, -1.092], [-4.37, 4.635, -1.092], [-8.74, 10.816, -1.092], [0.0, 4.635, -1.092], [-8.74, 6.18, 1.092], [-4.37, 6.18, 1.092], [0.0, 0.0, 1.092], [0.0, 6.18, 1.092], [-6.555, 7.725, 1.092], [-2.185, 7.725, 1.092], [-10.925, 7.725, 1.092], [-2.185, 1.545, 1.092], [-6.555, 9.27, 3.278], [-6.555, 3.09, 3.278], [2.185, 3.09, 3.278], [-2.185, 3.09, 3.278], [-8.74, 4.635, 3.278], [-4.37, 4.635, 3.278], [-8.74, 10.816, 3.278], [0.0, 4.635, 3.278], [-8.74, 6.18, 5.463], [-4.37, 6.18, 5.463], [0.0, 0.0, 5.463], [0.0, 6.18, 5.463], [-6.555, 7.725, 5.463], [-2.185, 7.725, 5.463], [-10.925, 7.725, 5.463], [-2.185, 1.545, 5.463], [-6.543, 3.244, 7.481], [-8.817, 4.58, 7.602], [-4.317, 4.65, 7.6], [-6.66, 9.247, 7.67], [-8.796, 10.841, 7.681], [-10.914, 9.208, 7.69], [0.032, 4.599, 7.685], [-2.164, 3.053, 7.7], [-2.027, 7.79, 9.5], [-4.305, 6.419, 9.564], [-8.755, 5.965, 9.858], [0.136, 6.252, 9.8], [-0.161, 0.108, 9.819], [-10.908, 7.578, 9.856], [-6.665, 7.644, 9.854], [-2.213, 1.816, 10.056], [-4.448, 10.202, 11.857], [3.065, 5.179, 11.965], [-2.462, 8.364, 12.001], [-3.809, 5.817, 12.114], [-10.643, 8.742, 12.238], [-0.46, 5.346, 12.395], [-7.138, 8.414, 12.397], [-0.606, 2.512, 13.097], [-7.085, 5.915, 13.463], [-4.917, 2.767, 13.414], [-11.526, 5.796, 13.576], [-9.316, 6.826, 13.77], [-2.766, 3.932, 13.715], [1.502, 7.263, 13.765], [-8.741, 9.734, 13.989], [-5.752, 10.072, 14.192], [-2.092, 6.828, 14.166], [-2.814, 9.636, 14.338], [3.714, 6.279, 14.434], [-4.961, 5.289, 14.506], [1.468, 2.078, 14.608], [-0.128, 4.651, 15.037], [-6.669, 7.776, 15.007], [-4.203, 7.629, 15.055], [2.372, 4.271, 15.179], [-1.42, 2.562, 15.782], [-8.097, 5.671, 15.812], [-4.406, 2.601, 15.793], [-10.954, 5.795, 15.981], [-9.384, 8.31, 16.141], [-2.861, 5.124, 16.209], [-0.868, 6.526, 16.403], [-7.388, 9.697, 16.389], [-6.127, 4.204, 16.44], [0.331, 1.066, 16.562], [1.563, 6.29, 16.38], [-4.97, 9.366, 16.668], [-2.638, 8.086, 17.002], [-9.231, 11.136, 17.108], [1.294, 3.302, 17.234], [-5.22, 6.416, 17.159], [-2.855, 3.171, 17.705], [-9.421, 6.42, 17.778], [-0.715, 4.578, 18.031], [-7.252, 7.706, 17.974], [-1.187, 1.511, 18.374], [-7.678, 4.693, 18.289], [-6.459, 10.524, 18.605], [0.077, 7.393, 18.519], [-11.673, 6.931, 18.741], [-5.048, 3.885, 18.618], [-9.679, 8.91, 18.887], [-3.066, 5.897, 18.863], [1.882, 5.283, 19.196], [-4.608, 8.388, 19.219], [-8.736, 11.141, 19.524], [-2.13, 8.116, 19.465], [0.572, 3.164, 20.072], [-5.96, 6.274, 20.0], [-2.377, 3.211, 20.146], [-8.916, 6.322, 20.171], [-0.888, 5.706, 20.577], [-7.416, 8.837, 20.513], [1.182, 7.105, 20.742], [-5.326, 10.215, 20.745], [-10.713, 7.85, 20.819], [-4.122, 4.786, 20.754], [-0.773, 0.663, 20.932], [-7.274, 3.796, 20.866], [-4.947, 2.489, 21.373], [-11.515, 5.564, 21.4], [-9.765, 10.092, 21.535], [-3.178, 7.031, 21.513], [-0.807, 3.728, 22.03], [-7.346, 6.855, 21.997], [1.323, 5.18, 22.342], [-5.244, 8.279, 22.308], [0.898, 2.131, 22.654], [-5.619, 5.247, 22.574], [-8.841, 4.878, 22.902], [-2.317, 1.78, 22.933], [-9.541, 7.559, 22.942], [-2.939, 4.509, 22.898], [-7.521, 9.58, 23.191], [-0.942, 6.565, 23.21], [3.923, 5.879, 23.524], [-2.608, 8.999, 23.493], [-11.063, 5.676, 23.786], [-4.476, 2.662, 23.809], [-10.414, 9.904, 24.339], [-3.872, 6.869, 24.297], [-0.321, 3.809, 24.447], [-6.886, 6.936, 24.401]]}}, {"contact_face": "(101)", "contact_strains_percent": [4.6, -3.5], "area_angstrom2": 108.0, "formula": "Al53Mo84P30Sb52", "electron_barrier_eV": 0.83, "hole_barrier_eV": 0.74, "interface_energy_J_per_m2": 1.24, "k_mesh": [4, 2, 1], "largest_force_eV_per_angstrom": 0.065, "relaxation_settled": true, "thickest_mixed_layer_angstrom": 1.1, "contact_atoms": 114, "contact_atoms_over_3.6_angstrom_from_the_semiconductors": 76, "structure_from_the_learned_potential": {"lattice_angstrom": [[4.37, 6.18, 0.0], [-13.11, 6.18, 0.0], [6.504, -1.83, 43.336]], "species": ["Mo", "Mo", "P", "P", "P", "Mo", "P", "Mo", "Mo", "Mo", "Mo", "Mo", "P", "P", "Mo", "Mo", "Mo", "Mo", "Mo", "Mo", "Mo", "Mo", "Mo", "Mo", "Mo", "Mo", "P", "P", "Al", "Al", "Sb", "Al", "P", "Sb", "Sb", "Sb", "Al", "Al", "Sb", "Sb", "Al", "Sb", "Al", "Al", "Sb", "Sb", "Al", "Sb", "Al", "Al", "Sb", "Sb", "Al", "Al", "Al", "Al", "Al", "Sb", "Sb", "Sb", "Sb", "Al", "Al", "Al", "Al", "Sb", "Sb", "Sb", "Sb", "Al", "Al", "Al", "Al", "Sb", "Sb", "Sb", "Sb", "Al", "Al", "Al", "Al", "Sb", "Sb", "Sb", "Sb", "Al", "Al", "Al", "Al", "Sb", "Sb", "Sb", "Sb", "Al", "Al", "Al", "Al", "Sb", "Sb", "Sb", "Sb", "Sb", "Al", "Al", "Al", "Sb", "Sb", "Sb", "Al", "Sb", "Al", "Al", "Al", "Sb", "Sb", "Al", "Sb", "Al", "Sb", "Al", "Sb", "Sb", "Sb", "Al", "Al", "Al", "Sb", "Sb", "P", "Sb", "Al", "Al", "Sb", "Al", "Al", "P", "P", "Mo", "Mo", "Mo", "Mo", "Mo", "Mo", "Mo", "Mo", "Mo", "Mo", "Mo", "Mo", "P", "P", "Mo", "Mo", "Mo", "Mo", "Mo", "Mo", "P", "P", "P", "P", "Mo", "Mo", "Mo", "Mo", "Mo", "Mo", "P", "P", "Mo", "Mo", "Mo", "Mo", "Mo", "Mo", "Mo", "Mo", "Mo", "Mo", "Mo", "Mo", "P", "P", "Mo", "Mo", "Mo", "Mo", "Mo", "Mo", "P", "P", "P", "P", "Mo", "Mo", "Mo", "Mo", "Mo", "Mo", "P", "P", "Mo", "Mo", "Mo", "Mo", "Mo", "Mo", "Mo", "Mo", "Mo", "Mo", "Mo", "Mo", "P", "P", "Mo", "Mo", "Mo", "Mo"], "cartesian_positions_angstrom": [[-10.927, 5.756, -16.601], [-4.304, 2.783, -16.374], [-8.616, 10.58, -16.326], [-1.958, 7.568, -16.242], [-0.968, 3.679, -16.302], [2.117, 4.664, -16.175], [-7.394, 6.875, -16.132], [-4.372, 7.848, -16.077], [-0.187, 6.003, -15.679], [-6.746, 9.168, -15.584], [-8.471, 4.686, -15.561], [-2.015, 1.491, -15.601], [-4.334, 4.909, -15.145], [-10.933, 7.688, -14.904], [0.013, 0.206, -14.825], [-6.456, 3.348, -14.677], [0.411, 3.212, -14.286], [-6.025, 6.276, -14.214], [-2.36, 3.835, -14.27], [-9.573, 9.671, -14.184], [-2.815, 6.612, -14.139], [-8.586, 7.207, -13.869], [-10.522, 5.384, -13.849], [-4.752, 8.754, -13.662], [0.141, 8.014, -13.644], [1.816, 5.616, -13.652], [-0.678, 5.438, -13.374], [-7.23, 9.452, -13.2], [-7.977, 4.821, -12.864], [-4.567, 4.49, -12.712], [-1.496, 1.825, -12.479], [-8.526, 11.503, -12.391], [1.922, 3.54, -12.392], [-2.302, 8.298, -12.093], [-6.44, 7.459, -11.76], [-10.121, 6.906, -11.606], [0.411, 6.531, -11.487], [2.196, 3.12, -10.01], [-4.323, 4.628, -9.964], [-8.757, 4.704, -9.899], [-2.138, 3.074, -9.908], [-8.691, 10.776, -9.818], [-6.515, 9.25, -9.677], [-6.539, 3.206, -9.656], [-0.006, 4.682, -9.633], [-10.936, 7.781, -7.719], [-4.368, 6.128, -7.699], [-2.146, 1.557, -7.69], [-13.075, 6.189, -7.651], [-8.79, 6.186, -7.646], [-2.215, 7.703, -7.617], [-6.548, 7.651, -7.581], [0.013, 6.246, -7.541], [-6.555, 9.27, -5.463], [-6.555, 3.09, -5.463], [-10.925, 9.27, -5.463], [-2.185, 3.09, -5.463], [-8.74, 4.635, -5.463], [-4.37, 4.635, -5.463], [-8.74, 10.816, -5.463], [0.0, 4.635, -5.463], [-8.74, 6.18, -3.278], [-4.37, 6.18, -3.278], [0.0, 0.0, -3.278], [0.0, 6.18, -3.278], [-6.555, 7.725, -3.278], [-2.185, 7.725, -3.278], [-10.925, 7.725, -3.278], [-2.185, 1.545, -3.278], [-6.555, 9.27, -1.092], [-6.555, 3.09, -1.092], [-10.925, 9.27, -1.092], [-2.185, 3.09, -1.092], [-8.74, 4.635, -1.092], [-4.37, 4.635, -1.092], [-8.74, 10.816, -1.092], [0.0, 4.635, -1.092], [-8.74, 6.18, 1.092], [-4.37, 6.18, 1.092], [0.0, 0.0, 1.092], [0.0, 6.18, 1.092], [-6.555, 7.725, 1.092], [-2.185, 7.725, 1.092], [-10.925, 7.725, 1.092], [-2.185, 1.545, 1.092], [-6.555, 9.27, 3.278], [-6.555, 3.09, 3.278], [2.185, 3.09, 3.278], [-2.185, 3.09, 3.278], [-8.74, 4.635, 3.278], [-4.37, 4.635, 3.278], [-8.74, 10.816, 3.278], [0.0, 4.635, 3.278], [-8.74, 6.18, 5.463], [-4.37, 6.18, 5.463], [0.0, 0.0, 5.463], [0.0, 6.18, 5.463], [-6.555, 7.725, 5.463], [-2.185, 7.725, 5.463], [-10.925, 7.725, 5.463], [-2.185, 1.545, 5.463], [-8.777, 4.601, 7.61], [-6.604, 9.289, 7.576], [-2.149, 3.085, 7.634], [-6.543, 3.113, 7.64], [0.007, 4.667, 7.705], [-8.765, 10.834, 7.674], [-4.327, 4.625, 7.66], [-10.943, 9.267, 7.68], [-6.622, 7.538, 9.569], [-0.001, 6.253, 9.884], [-8.864, 6.126, 9.78], [-4.331, 6.231, 9.797], [-2.139, 1.521, 9.815], [-10.967, 7.772, 9.938], [-8.71, 12.332, 9.894], [-2.169, 7.808, 9.883], [-6.516, 9.039, 11.67], [-0.048, 4.911, 12.207], [-2.184, 3.277, 11.794], [-8.807, 4.545, 11.913], [-8.68, 10.69, 12.029], [-4.374, 4.816, 12.051], [-10.986, 9.223, 12.263], [-6.53, 3.118, 12.13], [-6.419, 11.068, 13.696], [-6.197, 7.504, 13.908], [0.576, 1.179, 13.871], [-2.697, 2.608, 13.997], [-9.334, 7.888, 14.298], [0.874, 3.877, 14.645], [-2.467, 4.995, 14.345], [-2.16, 7.975, 14.536], [-5.101, 5.311, 14.942], [-8.836, 10.796, 15.068], [1.78, 7.194, 15.464], [-9.068, 4.378, 15.509], [-6.809, 9.333, 15.797], [-0.363, 6.078, 15.664], [-4.312, 2.877, 15.878], [-10.863, 6.155, 15.95], [-1.367, 3.199, 16.102], [-7.76, 6.405, 16.152], [-4.397, 8.11, 16.349], [-6.818, 3.855, 16.437], [-0.305, 0.782, 16.472], [2.179, 5.019, 16.573], [-9.556, 8.724, 16.926], [-3.1, 5.525, 16.869], [1.011, 2.894, 17.179], [-5.557, 6.029, 17.278], [-1.666, 7.593, 17.741], [-8.194, 10.777, 17.834], [1.212, 7.521, 17.865], [-5.276, 10.644, 17.869], [-6.84, 8.108, 18.095], [-0.349, 4.964, 17.972], [-2.41, 3.632, 18.286], [-8.915, 6.787, 18.336], [-3.441, 9.146, 18.471], [3.106, 6.105, 18.569], [-4.764, 3.988, 18.484], [-11.287, 7.13, 18.507], [-7.079, 5.301, 19.106], [-0.537, 2.244, 19.107], [2.142, 3.905, 19.221], [-4.38, 6.98, 19.187], [-6.815, 9.986, 19.725], [-0.29, 6.815, 19.684], [-9.003, 8.677, 19.985], [-2.453, 5.53, 19.924], [-8.498, 11.727, 20.371], [-1.962, 8.573, 20.306], [-3.351, 2.761, 20.509], [-9.86, 5.89, 20.532], [2.025, 6.466, 20.724], [-4.522, 9.521, 20.682], [0.111, 4.524, 20.85], [-6.448, 7.602, 20.836], [-11.643, 8.078, 21.196], [-5.112, 4.959, 21.174], [-1.013, 2.354, 21.51], [-7.557, 5.43, 21.513], [2.829, 4.0, 22.042], [-3.718, 7.034, 22.04], [-7.313, 10.107, 22.155], [-0.795, 6.978, 22.149], [-8.849, 7.573, 22.421], [-2.362, 4.427, 22.363], [-10.947, 6.258, 22.714], [-4.458, 3.104, 22.674], [1.092, 5.575, 22.828], [-5.465, 8.598, 22.808], [-0.244, 0.411, 22.905], [-6.831, 3.438, 22.861], [-9.125, 4.721, 23.378], [-2.575, 1.7, 23.432], [0.096, 3.366, 23.509], [-6.454, 6.382, 23.553], [-8.882, 9.54, 23.965], [-2.316, 6.316, 24.014], [-11.048, 8.19, 24.295], [-4.485, 5.008, 24.265], [2.544, 5.032, 24.65], [-4.019, 8.006, 24.656], [-1.011, 8.393, 24.847], [-7.44, 11.589, 24.875], [-0.011, 5.92, 25.054], [-6.652, 8.93, 24.944], [-1.938, 3.994, 25.178], [-8.688, 6.924, 25.157], [-0.548, 1.349, 25.527], [-7.116, 4.402, 25.489], [-3.046, 1.791, 25.84], [-9.597, 4.696, 25.78], [0.752, 3.478, 26.302], [-5.798, 6.506, 26.379], [-9.34, 9.595, 26.367], [-2.848, 6.413, 26.517]]}, "structure_relaxed_in_r2scan": {"lattice_angstrom": [[4.37, 6.18, 0.0], [-13.11, 6.18, 0.0], [6.541, -1.877, 43.338]], "species": ["Mo", "Mo", "P", "P", "P", "Mo", "P", "Mo", "Mo", "Mo", "Mo", "Mo", "P", "P", "Mo", "Mo", "Mo", "Mo", "Mo", "Mo", "Mo", "Mo", "Mo", "Mo", "Mo", "Mo", "P", "P", "Al", "Al", "Sb", "Al", "P", "Sb", "Sb", "Sb", "Al", "Al", "Sb", "Sb", "Al", "Sb", "Al", "Al", "Sb", "Sb", "Al", "Sb", "Al", "Al", "Sb", "Sb", "Al", "Al", "Al", "Al", "Al", "Sb", "Sb", "Sb", "Sb", "Al", "Al", "Al", "Al", "Sb", "Sb", "Sb", "Sb", "Al", "Al", "Al", "Al", "Sb", "Sb", "Sb", "Sb", "Al", "Al", "Al", "Al", "Sb", "Sb", "Sb", "Sb", "Al", "Al", "Al", "Al", "Sb", "Sb", "Sb", "Sb", "Al", "Al", "Al", "Al", "Sb", "Sb", "Sb", "Sb", "Sb", "Al", "Al", "Al", "Sb", "Sb", "Sb", "Al", "Sb", "Al", "Al", "Al", "Sb", "Sb", "Al", "Sb", "Al", "Sb", "Al", "Sb", "Sb", "Sb", "Al", "Al", "Al", "Sb", "Sb", "P", "Sb", "Al", "Al", "Sb", "Al", "Al", "P", "P", "Mo", "Mo", "Mo", "Mo", "Mo", "Mo", "Mo", "Mo", "Mo", "Mo", "Mo", "Mo", "P", "P", "Mo", "Mo", "Mo", "Mo", "Mo", "Mo", "P", "P", "P", "P", "Mo", "Mo", "Mo", "Mo", "Mo", "Mo", "P", "P", "Mo", "Mo", "Mo", "Mo", "Mo", "Mo", "Mo", "Mo", "Mo", "Mo", "Mo", "Mo", "P", "P", "Mo", "Mo", "Mo", "Mo", "Mo", "Mo", "P", "P", "P", "P", "Mo", "Mo", "Mo", "Mo", "Mo", "Mo", "P", "P", "Mo", "Mo", "Mo", "Mo", "Mo", "Mo", "Mo", "Mo", "Mo", "Mo", "Mo", "Mo", "P", "P", "Mo", "Mo", "Mo", "Mo"], "cartesian_positions_angstrom": [[-10.939, 5.778, -16.582], [-4.335, 2.772, -16.377], [-8.651, 10.617, -16.312], [-2.041, 7.55, -16.285], [-0.934, 3.726, -16.264], [2.082, 4.686, -16.203], [-7.45, 6.858, -16.11], [-4.423, 7.836, -16.114], [-0.201, 6.063, -15.714], [-6.776, 9.189, -15.602], [-8.486, 4.658, -15.59], [-1.973, 1.496, -15.604], [-4.344, 4.894, -15.122], [-10.926, 7.737, -14.908], [0.074, 0.243, -14.84], [-6.448, 3.332, -14.703], [0.412, 3.239, -14.271], [-6.008, 6.267, -14.236], [-2.444, 3.745, -14.245], [-9.578, 9.721, -14.168], [-2.817, 6.578, -14.16], [-8.626, 7.25, -13.912], [-10.504, 5.356, -13.861], [-4.76, 8.768, -13.715], [0.275, 8.094, -13.655], [1.721, 5.713, -13.703], [-0.756, 5.389, -13.433], [-7.22, 9.463, -13.233], [-7.952, 4.834, -12.874], [-4.502, 4.672, -12.654], [-1.406, 1.788, -12.459], [-8.49, 11.532, -12.394], [1.954, 3.65, -12.37], [-2.244, 8.281, -12.135], [-6.42, 7.453, -11.799], [-10.067, 6.882, -11.608], [0.28, 6.464, -11.525], [2.182, 3.158, -10.002], [-4.296, 4.576, -9.921], [-8.754, 4.683, -9.88], [-2.118, 2.982, -9.972], [-8.694, 10.795, -9.826], [-6.531, 9.249, -9.69], [-6.534, 3.184, -9.683], [-0.05, 4.666, -9.617], [-10.937, 7.792, -7.718], [-4.354, 6.13, -7.696], [-2.146, 1.547, -7.682], [-13.07, 6.189, -7.65], [-8.794, 6.187, -7.646], [-2.21, 7.714, -7.611], [-6.548, 7.654, -7.588], [0.008, 6.25, -7.541], [-6.555, 9.27, -5.463], [-6.555, 3.09, -5.463], [-10.925, 9.27, -5.463], [-2.185, 3.09, -5.463], [-8.74, 4.635, -5.463], [-4.37, 4.635, -5.463], [-8.74, 10.816, -5.463], [0.0, 4.635, -5.463], [-8.74, 6.18, -3.278], [-4.37, 6.18, -3.278], [0.0, 0.0, -3.278], [0.0, 6.18, -3.278], [-6.555, 7.725, -3.278], [-2.185, 7.725, -3.278], [-10.925, 7.725, -3.278], [-2.185, 1.545, -3.278], [-6.555, 9.27, -1.092], [-6.555, 3.09, -1.092], [-10.925, 9.27, -1.092], [-2.185, 3.09, -1.092], [-8.74, 4.635, -1.092], [-4.37, 4.635, -1.092], [-8.74, 10.816, -1.092], [0.0, 4.635, -1.092], [-8.74, 6.18, 1.092], [-4.37, 6.18, 1.092], [0.0, 0.0, 1.092], [0.0, 6.18, 1.092], [-6.555, 7.725, 1.092], [-2.185, 7.725, 1.092], [-10.925, 7.725, 1.092], [-2.185, 1.545, 1.092], [-6.555, 9.27, 3.278], [-6.555, 3.09, 3.278], [2.185, 3.09, 3.278], [-2.185, 3.09, 3.278], [-8.74, 4.635, 3.278], [-4.37, 4.635, 3.278], [-8.74, 10.816, 3.278], [0.0, 4.635, 3.278], [-8.74, 6.18, 5.463], [-4.37, 6.18, 5.463], [0.0, 0.0, 5.463], [0.0, 6.18, 5.463], [-6.555, 7.725, 5.463], [-2.185, 7.725, 5.463], [-10.925, 7.725, 5.463], [-2.185, 1.545, 5.463], [-8.797, 4.599, 7.607], [-6.622, 9.282, 7.584], [-2.153, 3.094, 7.637], [-6.562, 3.113, 7.645], [0.006, 4.68, 7.705], [-8.775, 10.841, 7.667], [-4.343, 4.621, 7.64], [-10.949, 9.267, 7.691], [-6.664, 7.52, 9.562], [-0.002, 6.275, 9.89], [-8.908, 6.103, 9.794], [-4.363, 6.224, 9.776], [-2.146, 1.566, 9.83], [-10.982, 7.791, 9.959], [-8.729, 12.346, 9.892], [-2.198, 7.797, 9.86], [-6.575, 8.983, 11.685], [-0.038, 4.969, 12.25], [-2.151, 3.334, 11.815], [-8.866, 4.496, 11.913], [-8.734, 10.664, 12.005], [-4.407, 4.784, 12.014], [-11.038, 9.229, 12.287], [-6.565, 3.087, 12.117], [-6.469, 11.01, 13.719], [-6.116, 7.596, 13.981], [0.553, 1.132, 13.84], [-2.698, 2.624, 13.992], [-9.344, 7.81, 14.294], [0.862, 3.817, 14.724], [-2.488, 4.965, 14.39], [-2.134, 8.013, 14.538], [-5.096, 5.33, 14.873], [-8.851, 10.755, 15.101], [1.764, 7.168, 15.485], [-9.016, 4.442, 15.559], [-6.744, 9.394, 15.883], [-0.38, 6.065, 15.567], [-4.325, 2.897, 15.904], [-10.913, 6.147, 15.947], [-1.398, 3.201, 16.124], [-7.754, 6.459, 16.074], [-4.331, 8.183, 16.384], [-6.731, 3.901, 16.463], [-0.28, 0.822, 16.449], [2.184, 4.994, 16.625], [-9.529, 8.69, 16.925], [-3.14, 5.579, 16.899], [0.986, 2.907, 17.166], [-5.591, 6.083, 17.227], [-1.65, 7.586, 17.732], [-8.159, 10.796, 17.857], [1.208, 7.506, 17.852], [-5.273, 10.68, 17.914], [-6.825, 8.098, 18.141], [-0.358, 4.951, 17.957], [-2.447, 3.635, 18.277], [-8.874, 6.805, 18.379], [-3.399, 9.187, 18.503], [3.135, 6.142, 18.574], [-4.821, 4.015, 18.464], [-11.269, 7.164, 18.462], [-7.056, 5.33, 19.15], [-0.546, 2.27, 19.119], [2.172, 3.92, 19.197], [-4.347, 7.004, 19.17], [-6.782, 9.972, 19.749], [-0.245, 6.781, 19.686], [-8.998, 8.727, 19.996], [-2.443, 5.546, 19.902], [-8.448, 11.762, 20.364], [-1.887, 8.581, 20.299], [-3.344, 2.774, 20.503], [-9.85, 5.904, 20.561], [2.037, 6.461, 20.738], [-4.504, 9.531, 20.697], [0.113, 4.503, 20.852], [-6.45, 7.588, 20.867], [-11.616, 8.091, 21.183], [-5.095, 4.97, 21.185], [-1.028, 2.352, 21.511], [-7.568, 5.434, 21.523], [2.856, 4.015, 22.068], [-3.699, 7.032, 22.047], [-7.306, 10.112, 22.169], [-0.792, 6.964, 22.151], [-8.824, 7.578, 22.454], [-2.356, 4.416, 22.372], [-10.959, 6.257, 22.72], [-4.47, 3.09, 22.693], [1.082, 5.556, 22.851], [-5.441, 8.609, 22.827], [-0.259, 0.4, 22.873], [-6.864, 3.415, 22.829], [-9.122, 4.736, 23.39], [-2.573, 1.683, 23.426], [0.115, 3.34, 23.51], [-6.448, 6.38, 23.546], [-8.845, 9.516, 24.0], [-2.271, 6.304, 24.028], [-11.015, 8.177, 24.294], [-4.459, 5.027, 24.241], [2.61, 5.05, 24.641], [-3.94, 8.037, 24.641], [-0.943, 8.394, 24.87], [-7.446, 11.569, 24.878], [-0.021, 5.866, 25.058], [-6.626, 8.914, 24.954], [-1.959, 3.961, 25.175], [-8.628, 6.965, 25.145], [-0.515, 1.347, 25.514], [-7.086, 4.41, 25.474], [-3.023, 1.72, 25.827], [-9.571, 4.734, 25.777], [0.799, 3.458, 26.292], [-5.742, 6.496, 26.367], [-9.329, 9.536, 26.405], [-2.811, 6.415, 26.511]]}}, {"contact_face": "(110)", "contact_strains_percent": [4.7, 3.0], "area_angstrom2": 108.0, "formula": "Al49Mo92P36Sb48", "electron_barrier_eV": 0.94, "hole_barrier_eV": 0.63, "interface_energy_J_per_m2": 1.23, "k_mesh": [4, 2, 1], "largest_force_eV_per_angstrom": 0.11, "relaxation_settled": true, "thickest_mixed_layer_angstrom": 0.0, "contact_atoms": 128, "contact_atoms_over_3.6_angstrom_from_the_semiconductors": 93, "structure_from_the_learned_potential": {"lattice_angstrom": [[4.37, 6.18, 0.0], [-13.11, 6.18, 0.0], [-1.008, -0.991, 44.174]], "species": ["Mo", "Mo", "Mo", "Mo", "Mo", "Mo", "Mo", "Mo", "Mo", "Mo", "Mo", "Mo", "Mo", "Mo", "Mo", "Mo", "Mo", "Mo", "P", "P", "P", "P", "P", "P", "Mo", "Mo", "Mo", "Al", "Al", "Al", "Sb", "Al", "Al", "Sb", "Sb", "Sb", "Sb", "Sb", "Sb", "Al", "Sb", "Al", "Al", "Al", "Al", "Al", "Sb", "Sb", "Al", "Al", "Sb", "Sb", "Al", "Al", "Al", "Al", "Sb", "Sb", "Sb", "Sb", "Al", "Al", "Al", "Al", "Sb", "Sb", "Sb", "Sb", "Al", "Al", "Al", "Al", "Sb", "Sb", "Sb", "Sb", "Al", "Al", "Al", "Al", "Sb", "Sb", "Sb", "Sb", "Al", "Al", "Al", "Al", "Sb", "Sb", "Sb", "Sb", "Al", "Al", "Al", "Al", "Sb", "Sb", "Sb", "Sb", "Sb", "Sb", "Sb", "Al", "Al", "Al", "Sb", "Al", "Al", "Al", "Sb", "Sb", "Al", "Al", "Sb", "Sb", "Sb", "Sb", "Al", "Sb", "Al", "Sb", "Al", "Al", "P", "P", "Mo", "P", "Mo", "P", "Mo", "P", "Mo", "Mo", "Mo", "P", "Mo", "Mo", "Mo", "Mo", "Mo", "Mo", "Mo", "Mo", "Mo", "Mo", "Mo", "P", "P", "P", "P", "P", "P", "Mo", "Mo", "Mo", "Mo", "Mo", "Mo", "Mo", "Mo", "Mo", "Mo", "Mo", "Mo", "Mo", "Mo", "Mo", "Mo", "Mo", "Mo", "P", "P", "P", "P", "P", "P", "Mo", "Mo", "Mo", "Mo", "Mo", "Mo", "Mo", "Mo", "Mo", "Mo", "Mo", "Mo", "Mo", "Mo", "Mo", "Mo", "Mo", "Mo", "P", "P", "P", "P", "P", "P", "Mo", "Mo", "Mo", "Mo", "Mo", "Mo", "Mo", "Mo", "Mo", "Mo", "Mo", "Mo", "Mo", "Mo", "Mo", "Mo", "Mo", "Mo", "P", "P", "P", "P", "P", "P"], "cartesian_positions_angstrom": [[-7.152, 7.209, -16.898], [-4.266, 3.054, -16.86], [-10.226, 8.115, -16.879], [-0.036, 6.041, -16.828], [-7.327, 3.997, -16.839], [3.086, 5.177, -16.837], [0.021, 1.578, -16.555], [-5.825, 9.846, -16.537], [-2.958, 5.657, -16.47], [-4.399, 7.704, -15.303], [-1.452, 3.598, -15.281], [-11.687, 5.794, -15.302], [1.387, 3.962, -14.896], [-8.582, 9.374, -14.916], [1.67, 7.272, -14.842], [-1.609, 8.084, -14.791], [-8.791, 6.082, -14.818], [-5.701, 5.161, -14.776], [-6.745, 7.64, -14.586], [-3.936, 3.418, -14.501], [-3.543, 9.88, -14.491], [-0.35, 5.822, -14.412], [-10.625, 7.856, -14.433], [3.449, 5.524, -14.392], [-6.001, 9.863, -13.87], [-2.673, 5.416, -13.768], [0.092, 1.643, -13.746], [-0.144, 4.181, -12.676], [-8.0, 11.165, -12.658], [-7.193, 6.025, -12.656], [-2.252, 2.48, -12.414], [-9.776, 5.698, -12.273], [-4.666, 5.624, -12.154], [-2.617, 7.662, -12.166], [-5.74, 8.158, -11.696], [-11.496, 7.549, -11.537], [-8.739, 10.727, -9.988], [0.025, 4.73, -9.965], [-8.598, 4.811, -9.876], [-2.278, 9.136, -9.875], [-4.489, 4.503, -9.752], [-2.175, 3.2, -9.752], [2.112, 3.116, -9.642], [-6.431, 9.452, -9.55], [-8.74, 12.293, -7.733], [-0.006, 6.204, -7.685], [-2.159, 1.519, -7.678], [-2.237, 7.671, -7.655], [-4.41, 6.133, -7.639], [-8.686, 6.225, -7.623], [-10.926, 7.662, -7.569], [-6.511, 7.733, -7.561], [-6.555, 9.27, -5.463], [-6.555, 3.09, -5.463], [-10.925, 9.27, -5.463], [-2.185, 3.09, -5.463], [-8.74, 4.635, -5.463], [-4.37, 4.635, -5.463], [-8.74, 10.816, -5.463], [0.0, 4.635, -5.463], [-8.74, 6.18, -3.278], [-4.37, 6.18, -3.278], [0.0, 0.0, -3.278], [0.0, 6.18, -3.278], [-6.555, 7.725, -3.278], [-2.185, 7.725, -3.278], [-10.925, 7.725, -3.278], [-2.185, 1.545, -3.278], [-6.555, 9.27, -1.092], [-6.555, 3.09, -1.092], [-10.925, 9.27, -1.092], [-2.185, 3.09, -1.092], [-8.74, 4.635, -1.092], [-4.37, 4.635, -1.092], [-8.74, 10.816, -1.092], [0.0, 4.635, -1.092], [-8.74, 6.18, 1.092], [-4.37, 6.18, 1.092], [0.0, 0.0, 1.092], [0.0, 6.18, 1.092], [-6.555, 7.725, 1.092], [-2.185, 7.725, 1.092], [-10.925, 7.725, 1.092], [-2.185, 1.545, 1.092], [-6.555, 9.27, 3.278], [-6.555, 3.09, 3.278], [2.185, 3.09, 3.278], [-2.185, 3.09, 3.278], [-8.74, 4.635, 3.278], [-4.37, 4.635, 3.278], [-8.74, 10.816, 3.278], [0.0, 4.635, 3.278], [-8.74, 6.18, 5.463], [-4.37, 6.18, 5.463], [0.0, 0.0, 5.463], [0.0, 6.18, 5.463], [-6.555, 7.725, 5.463], [-2.185, 7.725, 5.463], [-10.925, 7.725, 5.463], [-2.185, 1.545, 5.463], [-4.416, 4.543, 7.576], [0.008, 4.632, 7.59], [-8.758, 4.573, 7.598], [-10.881, 9.348, 7.585], [-2.236, 9.211, 7.631], [-2.185, 3.069, 7.692], [-8.692, 10.872, 7.726], [-6.559, 9.189, 7.8], [-8.695, 6.169, 9.692], [0.097, 6.279, 9.674], [-2.278, 7.524, 9.712], [-10.854, 7.778, 9.729], [-4.485, 6.006, 9.766], [-0.074, 0.233, 9.818], [-2.247, 1.811, 10.07], [-6.526, 7.676, 10.148], [0.239, 4.468, 11.611], [-4.229, 4.028, 11.747], [-2.379, 8.981, 11.89], [-9.039, 4.733, 11.922], [-10.297, 9.115, 11.949], [-8.789, 11.472, 12.266], [-1.565, 2.97, 13.006], [-6.263, 7.766, 13.087], [-8.955, 7.806, 13.341], [-2.772, 7.083, 13.475], [-10.849, 6.134, 13.712], [1.349, 7.051, 13.744], [-0.819, 5.609, 13.847], [-5.727, 4.821, 13.908], [1.956, 4.642, 13.863], [1.304, 2.229, 13.87], [-4.038, 9.076, 13.973], [-0.679, 8.454, 14.061], [-7.865, 5.893, 14.084], [-6.481, 9.914, 14.242], [-3.272, 4.802, 14.265], [-0.618, 0.833, 14.366], [-2.455, 2.543, 15.624], [-5.316, 6.573, 15.64], [-9.791, 8.181, 15.604], [-8.324, 10.727, 15.583], [-2.514, 7.186, 15.903], [0.317, 3.205, 15.865], [-9.681, 5.017, 15.95], [0.532, 6.292, 15.994], [-6.766, 4.051, 16.028], [-1.532, 4.813, 16.204], [-11.622, 6.701, 16.194], [2.426, 4.46, 16.286], [-4.408, 8.767, 16.381], [-7.69, 6.492, 16.386], [-4.837, 2.393, 16.435], [-6.896, 8.797, 16.913], [-0.925, 0.586, 17.006], [-3.943, 4.69, 17.048], [-9.108, 7.035, 18.223], [1.161, 4.985, 18.281], [-1.794, 9.081, 18.352], [-6.342, 5.805, 18.289], [-9.272, 9.912, 18.178], [-3.402, 1.754, 18.302], [-4.438, 10.259, 18.308], [1.366, 2.065, 18.148], [-1.501, 6.18, 18.264], [-4.192, 7.315, 18.333], [-7.113, 11.458, 18.201], [-1.282, 3.313, 18.236], [-6.885, 8.823, 19.457], [-0.986, 0.57, 19.515], [-3.926, 4.692, 19.57], [-7.755, 6.502, 20.192], [2.492, 4.424, 20.195], [-4.804, 2.362, 20.259], [-4.4, 8.852, 20.252], [-11.606, 6.829, 20.145], [-1.427, 4.774, 20.226], [-9.81, 5.036, 20.615], [0.411, 2.971, 20.578], [-2.509, 7.076, 20.652], [-9.577, 8.294, 20.611], [0.634, 6.221, 20.636], [-6.671, 4.152, 20.658], [-5.437, 6.759, 21.003], [-8.296, 10.896, 20.92], [-2.456, 2.655, 20.974], [-6.863, 8.842, 22.273], [-1.026, 0.592, 22.263], [-3.941, 4.714, 22.302], [-8.124, 6.226, 22.605], [2.092, 4.164, 22.596], [-0.827, 8.278, 22.642], [-11.267, 7.098, 22.585], [-1.056, 5.023, 22.622], [-3.979, 9.147, 22.626], [-9.197, 8.547, 23.015], [1.012, 6.485, 23.024], [-6.276, 4.43, 23.032], [-5.814, 10.946, 23.01], [0.018, 2.71, 22.989], [-2.886, 6.815, 23.047], [-8.309, 10.887, 23.661], [-2.472, 2.641, 23.688], [-5.395, 6.756, 23.69], [-10.515, 9.11, 24.972], [-0.312, 7.008, 24.981], [-7.599, 4.947, 24.967], [-7.816, 7.91, 24.968], [2.378, 5.87, 24.978], [-4.92, 3.776, 24.996], [-10.25, 6.203, 24.944], [-0.032, 4.127, 24.972], [-2.973, 8.218, 25.002], [-5.653, 9.442, 24.971], [0.166, 1.227, 24.964], [-2.752, 5.305, 25.009], [-8.298, 10.902, 26.207], [-2.499, 2.666, 26.228], [-5.409, 6.761, 26.272], [-9.179, 8.611, 26.931], [1.008, 6.53, 26.963], [-6.293, 4.441, 26.969], [-5.83, 10.975, 26.924], [-0.001, 2.727, 26.938], [-2.95, 6.801, 26.999]]}, "structure_relaxed_in_r2scan": {"lattice_angstrom": [[4.37, 6.18, 0.0], [-13.11, 6.18, 0.0], [-1.031, -1.011, 44.225]], "species": ["Mo", "Mo", "Mo", "Mo", "Mo", "Mo", "Mo", "Mo", "Mo", "Mo", "Mo", "Mo", "Mo", "Mo", "Mo", "Mo", "Mo", "Mo", "P", "P", "P", "P", "P", "P", "Mo", "Mo", "Mo", "Al", "Al", "Al", "Sb", "Al", "Al", "Sb", "Sb", "Sb", "Sb", "Sb", "Sb", "Al", "Sb", "Al", "Al", "Al", "Al", "Al", "Sb", "Sb", "Al", "Al", "Sb", "Sb", "Al", "Al", "Al", "Al", "Sb", "Sb", "Sb", "Sb", "Al", "Al", "Al", "Al", "Sb", "Sb", "Sb", "Sb", "Al", "Al", "Al", "Al", "Sb", "Sb", "Sb", "Sb", "Al", "Al", "Al", "Al", "Sb", "Sb", "Sb", "Sb", "Al", "Al", "Al", "Al", "Sb", "Sb", "Sb", "Sb", "Al", "Al", "Al", "Al", "Sb", "Sb", "Sb", "Sb", "Sb", "Sb", "Sb", "Al", "Al", "Al", "Sb", "Al", "Al", "Al", "Sb", "Sb", "Al", "Al", "Sb", "Sb", "Sb", "Sb", "Al", "Sb", "Al", "Sb", "Al", "Al", "P", "P", "Mo", "P", "Mo", "P", "Mo", "P", "Mo", "Mo", "Mo", "P", "Mo", "Mo", "Mo", "Mo", "Mo", "Mo", "Mo", "Mo", "Mo", "Mo", "Mo", "P", "P", "P", "P", "P", "P", "Mo", "Mo", "Mo", "Mo", "Mo", "Mo", "Mo", "Mo", "Mo", "Mo", "Mo", "Mo", "Mo", "Mo", "Mo", "Mo", "Mo", "Mo", "P", "P", "P", "P", "P", "P", "Mo", "Mo", "Mo", "Mo", "Mo", "Mo", "Mo", "Mo", "Mo", "Mo", "Mo", "Mo", "Mo", "Mo", "Mo", "Mo", "Mo", "Mo", "P", "P", "P", "P", "P", "P", "Mo", "Mo", "Mo", "Mo", "Mo", "Mo", "Mo", "Mo", "Mo", "Mo", "Mo", "Mo", "Mo", "Mo", "Mo", "Mo", "Mo", "Mo", "P", "P", "P", "P", "P", "P"], "cartesian_positions_angstrom": [[-7.141, 7.259, -16.891], [-4.215, 3.133, -16.877], [-10.214, 8.122, -16.855], [-0.007, 6.063, -16.855], [-7.303, 4.012, -16.847], [3.162, 5.238, -16.827], [0.075, 1.627, -16.582], [-5.773, 9.852, -16.568], [-2.899, 5.701, -16.575], [-4.434, 7.769, -15.367], [-1.519, 3.717, -15.335], [-11.637, 5.889, -15.305], [1.403, 3.985, -14.94], [-8.559, 9.437, -14.906], [1.683, 7.276, -14.836], [-1.57, 8.143, -14.796], [-8.753, 6.093, -14.805], [-5.696, 5.182, -14.765], [-6.739, 7.645, -14.572], [-3.944, 3.423, -14.511], [-3.475, 9.906, -14.507], [-0.35, 5.879, -14.467], [-10.533, 7.932, -14.437], [3.494, 5.572, -14.419], [-5.968, 9.891, -13.902], [-2.726, 5.504, -13.828], [0.157, 1.82, -13.838], [-0.139, 4.308, -12.668], [-8.011, 11.072, -12.629], [-7.166, 6.108, -12.635], [-2.188, 2.562, -12.454], [-9.8, 5.786, -12.329], [-4.657, 5.627, -12.185], [-2.494, 7.655, -12.166], [-5.636, 8.253, -11.711], [-11.66, 7.482, -11.515], [-8.8, 10.632, -9.986], [0.005, 4.731, -9.936], [-8.644, 4.873, -9.891], [-2.32, 9.182, -9.858], [-4.503, 4.526, -9.766], [-2.194, 3.197, -9.774], [2.04, 3.043, -9.618], [-6.437, 9.445, -9.536], [-8.775, 12.25, -7.76], [-0.015, 6.211, -7.679], [-2.168, 1.524, -7.683], [-2.245, 7.688, -7.651], [-4.409, 6.138, -7.641], [-8.706, 6.24, -7.614], [-10.971, 7.631, -7.539], [-6.519, 7.729, -7.551], [-6.555, 9.27, -5.463], [-6.555, 3.09, -5.463], [-10.925, 9.27, -5.463], [-2.185, 3.09, -5.463], [-8.74, 4.635, -5.463], [-4.37, 4.635, -5.463], [-8.74, 10.816, -5.463], [0.0, 4.635, -5.463], [-8.74, 6.18, -3.278], [-4.37, 6.18, -3.278], [0.0, 0.0, -3.278], [0.0, 6.18, -3.278], [-6.555, 7.725, -3.278], [-2.185, 7.725, -3.278], [-10.925, 7.725, -3.278], [-2.185, 1.545, -3.278], [-6.555, 9.27, -1.092], [-6.555, 3.09, -1.092], [-10.925, 9.27, -1.092], [-2.185, 3.09, -1.092], [-8.74, 4.635, -1.092], [-4.37, 4.635, -1.092], [-8.74, 10.816, -1.092], [0.0, 4.635, -1.092], [-8.74, 6.18, 1.092], [-4.37, 6.18, 1.092], [0.0, 0.0, 1.092], [0.0, 6.18, 1.092], [-6.555, 7.725, 1.092], [-2.185, 7.725, 1.092], [-10.925, 7.725, 1.092], [-2.185, 1.545, 1.092], [-6.555, 9.27, 3.278], [-6.555, 3.09, 3.278], [2.185, 3.09, 3.278], [-2.185, 3.09, 3.278], [-8.74, 4.635, 3.278], [-4.37, 4.635, 3.278], [-8.74, 10.816, 3.278], [0.0, 4.635, 3.278], [-8.74, 6.18, 5.463], [-4.37, 6.18, 5.463], [0.0, 0.0, 5.463], [0.0, 6.18, 5.463], [-6.555, 7.725, 5.463], [-2.185, 7.725, 5.463], [-10.925, 7.725, 5.463], [-2.185, 1.545, 5.463], [-4.416, 4.558, 7.581], [0.003, 4.655, 7.608], [-8.773, 4.571, 7.595], [-10.903, 9.322, 7.612], [-2.24, 9.225, 7.62], [-2.182, 3.087, 7.672], [-8.713, 10.855, 7.717], [-6.572, 9.178, 7.786], [-8.688, 6.15, 9.706], [0.059, 6.316, 9.703], [-2.306, 7.575, 9.721], [-10.858, 7.725, 9.75], [-4.5, 6.042, 9.762], [-0.085, 0.176, 9.851], [-2.241, 1.801, 10.02], [-6.555, 7.694, 10.149], [0.265, 4.442, 11.584], [-4.204, 4.002, 11.73], [-2.436, 9.057, 11.898], [-9.134, 4.72, 11.952], [-10.389, 9.077, 11.99], [-8.84, 11.472, 12.337], [-1.597, 3.019, 12.934], [-6.217, 7.715, 13.095], [-8.99, 7.845, 13.39], [-2.762, 7.102, 13.465], [-10.923, 6.169, 13.802], [1.296, 7.106, 13.686], [-0.77, 5.634, 13.848], [-5.723, 4.865, 13.922], [1.915, 4.67, 13.896], [1.26, 2.234, 13.891], [-4.064, 9.067, 13.967], [-0.708, 8.471, 13.99], [-7.9, 5.904, 14.07], [-6.468, 9.89, 14.356], [-3.272, 4.83, 14.23], [-0.755, 0.911, 14.343], [-2.473, 2.66, 15.581], [-5.322, 6.609, 15.63], [-9.765, 8.183, 15.682], [-8.368, 10.81, 15.514], [-2.516, 7.216, 15.89], [0.295, 3.291, 15.836], [-9.639, 5.027, 15.958], [0.567, 6.373, 15.96], [-6.769, 4.094, 16.025], [-1.523, 4.914, 16.198], [-11.573, 6.685, 16.224], [2.43, 4.465, 16.31], [-4.407, 8.799, 16.368], [-7.678, 6.579, 16.383], [-4.859, 2.466, 16.36], [-6.898, 8.866, 16.953], [-0.91, 0.587, 16.972], [-3.95, 4.734, 17.049], [-9.139, 7.019, 18.228], [1.177, 5.012, 18.279], [-1.736, 9.058, 18.374], [-6.336, 5.822, 18.303], [-9.257, 9.932, 18.204], [-3.419, 1.804, 18.313], [-4.353, 10.273, 18.326], [1.338, 2.099, 18.068], [-1.463, 6.215, 18.274], [-4.202, 7.362, 18.317], [-7.103, 11.431, 18.238], [-1.296, 3.318, 18.221], [-6.872, 8.831, 19.476], [-0.947, 0.597, 19.491], [-3.895, 4.724, 19.565], [-7.758, 6.503, 20.207], [2.508, 4.468, 20.216], [-4.779, 2.414, 20.322], [-4.372, 8.872, 20.272], [-11.572, 6.884, 20.131], [-1.385, 4.81, 20.226], [-9.8, 5.05, 20.627], [0.432, 2.998, 20.579], [-2.493, 7.106, 20.664], [-9.558, 8.323, 20.613], [0.651, 6.274, 20.637], [-6.675, 4.169, 20.672], [-5.416, 6.77, 21.008], [-8.28, 10.946, 20.955], [-2.392, 2.665, 20.957], [-6.87, 8.848, 22.268], [-1.03, 0.592, 22.286], [-3.94, 4.675, 22.297], [-8.136, 6.24, 22.614], [2.085, 4.185, 22.604], [-0.85, 8.288, 22.676], [-11.265, 7.12, 22.581], [-1.054, 5.05, 22.616], [-3.968, 9.139, 22.636], [-9.211, 8.546, 23.032], [0.994, 6.463, 23.049], [-6.294, 4.434, 23.052], [-5.806, 10.942, 23.028], [0.031, 2.722, 22.989], [-2.912, 6.809, 23.038], [-8.304, 10.889, 23.706], [-2.452, 2.639, 23.721], [-5.403, 6.761, 23.702], [-10.5, 9.075, 25.009], [-0.269, 7.004, 25.02], [-7.596, 4.924, 25.004], [-7.803, 7.904, 24.996], [2.414, 5.882, 25.011], [-4.897, 3.807, 25.016], [-10.229, 6.197, 24.953], [0.022, 4.13, 24.966], [-2.926, 8.218, 24.997], [-5.647, 9.395, 24.986], [0.181, 1.212, 24.985], [-2.73, 5.297, 25.003], [-8.257, 10.882, 26.229], [-2.454, 2.634, 26.222], [-5.357, 6.748, 26.258], [-9.197, 8.589, 26.98], [1.012, 6.533, 27.035], [-6.308, 4.458, 27.018], [-5.789, 10.97, 26.938], [0.066, 2.763, 26.948], [-2.883, 6.841, 27.009]]}}, {"contact_face": "(110)", "contact_strains_percent": [4.7, 3.0], "area_angstrom2": 108.0, "formula": "Al50Mo95P36Sb50", "electron_barrier_eV": 1.07, "hole_barrier_eV": 0.5, "interface_energy_J_per_m2": 1.28, "k_mesh": [4, 2, 1], "largest_force_eV_per_angstrom": 0.092, "relaxation_settled": true, "thickest_mixed_layer_angstrom": 0.2, "contact_atoms": 131, "contact_atoms_over_3.6_angstrom_from_the_semiconductors": 95, "structure_from_the_learned_potential": {"lattice_angstrom": [[4.37, 6.18, 0.0], [-13.11, 6.18, 0.0], [-3.975, 4.853, 45.049]], "species": ["Mo", "Mo", "Mo", "Mo", "Mo", "Mo", "Mo", "Mo", "Mo", "Mo", "Mo", "Mo", "Mo", "Mo", "Mo", "Mo", "Mo", "Mo", "P", "P", "P", "P", "P", "P", "Mo", "Mo", "Mo", "Al", "Al", "Al", "Al", "Sb", "Sb", "Sb", "Sb", "Sb", "Sb", "Al", "Sb", "Sb", "Al", "Al", "Sb", "Al", "Sb", "Sb", "Al", "Sb", "Al", "Al", "Sb", "Sb", "Al", "Al", "Al", "Al", "Al", "Sb", "Sb", "Sb", "Sb", "Al", "Al", "Al", "Al", "Sb", "Sb", "Sb", "Sb", "Al", "Al", "Al", "Al", "Sb", "Sb", "Sb", "Sb", "Al", "Al", "Al", "Al", "Sb", "Sb", "Sb", "Sb", "Al", "Al", "Al", "Al", "Sb", "Sb", "Sb", "Sb", "Al", "Al", "Al", "Al", "Sb", "Sb", "Sb", "Sb", "Sb", "Al", "Sb", "Sb", "Al", "Al", "Al", "Sb", "Sb", "Al", "Al", "Al", "Sb", "Sb", "Sb", "Al", "Sb", "Sb", "Sb", "Sb", "Al", "Al", "Al", "Al", "Al", "Mo", "Mo", "Al", "P", "P", "P", "P", "P", "P", "Mo", "Mo", "Mo", "Mo", "Mo", "Mo", "Mo", "Mo", "Mo", "Mo", "Mo", "Mo", "Mo", "Mo", "Mo", "Mo", "Mo", "Mo", "P", "P", "P", "P", "P", "P", "Mo", "Mo", "Mo", "Mo", "Mo", "Mo", "Mo", "Mo", "Mo", "Mo", "Mo", "Mo", "Mo", "Mo", "Mo", "Mo", "Mo", "Mo", "P", "P", "P", "P", "P", "P", "Mo", "Mo", "Mo", "Mo", "Mo", "Mo", "Mo", "Mo", "Mo", "Mo", "Mo", "Mo", "Mo", "Mo", "Mo", "Mo", "Mo", "Mo", "P", "P", "P", "P", "P", "P", "Mo", "Mo", "Mo", "Mo", "Mo", "Mo", "Mo", "Mo", "Mo", "Mo", "Mo", "Mo", "Mo", "Mo", "Mo", "Mo", "Mo", "Mo", "P", "P", "P", "P", "P", "P"], "cartesian_positions_angstrom": [[-2.719, 7.706, -17.005], [-5.771, 8.614, -16.996], [0.074, 0.418, -16.956], [-9.947, 5.64, -16.942], [-2.873, 4.481, -16.888], [0.23, 3.572, -16.886], [-9.974, 10.159, -16.606], [0.186, 8.058, -16.561], [-7.084, 5.985, -16.567], [-8.652, 8.043, -15.416], [1.615, 5.986, -15.368], [-5.571, 3.972, -15.382], [-7.233, 10.622, -15.015], [-1.119, 5.638, -14.953], [-4.32, 6.546, -14.944], [-11.347, 7.677, -14.897], [-4.107, 9.697, -14.92], [-1.431, 2.372, -14.855], [-2.139, 7.919, -14.71], [-6.276, 8.224, -14.682], [4.009, 6.164, -14.638], [-9.43, 5.855, -14.539], [-3.24, 4.123, -14.476], [0.667, 3.806, -14.462], [-10.032, 10.212, -13.801], [-7.028, 6.028, -13.808], [0.095, 8.076, -13.732], [-6.732, 3.559, -12.886], [-7.796, 9.053, -12.858], [-4.66, 5.065, -12.714], [0.94, 5.655, -12.681], [-4.51, 7.962, -12.435], [-10.644, 8.003, -12.118], [-2.047, 1.962, -12.114], [3.983, 5.786, -11.827], [-1.685, 7.461, -11.547], [-8.187, 6.64, -11.383], [-6.798, 9.002, -10.215], [0.096, 4.794, -10.05], [-4.326, 4.767, -9.953], [-2.102, 3.309, -9.821], [2.016, 2.998, -9.732], [-8.885, 4.414, -9.704], [-6.459, 3.176, -9.687], [-8.861, 10.574, -9.421], [-6.573, 7.739, -7.746], [0.053, 6.187, -7.711], [-2.179, 1.634, -7.708], [-4.369, 6.228, -7.67], [-8.737, 6.12, -7.644], [-10.943, 7.639, -7.593], [-2.145, 7.711, -7.587], [-0.053, 0.052, -7.542], [-6.555, 9.27, -5.463], [-6.555, 3.09, -5.463], [-10.925, 9.27, -5.463], [-2.185, 3.09, -5.463], [-8.74, 4.635, -5.463], [-4.37, 4.635, -5.463], [-8.74, 10.816, -5.463], [0.0, 4.635, -5.463], [-8.74, 6.18, -3.278], [-4.37, 6.18, -3.278], [0.0, 0.0, -3.278], [0.0, 6.18, -3.278], [-6.555, 7.725, -3.278], [-2.185, 7.725, -3.278], [-10.925, 7.725, -3.278], [-2.185, 1.545, -3.278], [-6.555, 9.27, -1.092], [-6.555, 3.09, -1.092], [-10.925, 9.27, -1.092], [-2.185, 3.09, -1.092], [-8.74, 4.635, -1.092], [-4.37, 4.635, -1.092], [-8.74, 10.816, -1.092], [0.0, 4.635, -1.092], [-8.74, 6.18, 1.092], [-4.37, 6.18, 1.092], [0.0, 0.0, 1.092], [0.0, 6.18, 1.092], [-6.555, 7.725, 1.092], [-2.185, 7.725, 1.092], [-10.925, 7.725, 1.092], [-2.185, 1.545, 1.092], [-6.555, 9.27, 3.278], [-6.555, 3.09, 3.278], [2.185, 3.09, 3.278], [-2.185, 3.09, 3.278], [-8.74, 4.635, 3.278], [-4.37, 4.635, 3.278], [-8.74, 10.816, 3.278], [0.0, 4.635, 3.278], [-8.74, 6.18, 5.463], [-4.37, 6.18, 5.463], [0.0, 0.0, 5.463], [0.0, 6.18, 5.463], [-6.555, 7.725, 5.463], [-2.185, 7.725, 5.463], [-10.925, 7.725, 5.463], [-2.185, 1.545, 5.463], [-8.758, 4.566, 7.572], [-10.891, 9.318, 7.559], [0.016, 4.639, 7.63], [-4.371, 4.607, 7.641], [-2.164, 3.089, 7.669], [-6.593, 9.256, 7.676], [-2.188, 9.24, 7.684], [-8.71, 10.866, 7.705], [-11.001, 7.662, 9.62], [-8.754, 6.147, 9.704], [-0.026, 6.262, 9.739], [-4.44, 6.138, 9.812], [-6.6, 7.681, 9.881], [-2.202, 1.611, 9.922], [-2.25, 7.666, 9.912], [4.194, 6.025, 10.075], [-10.276, 9.854, 11.341], [-8.667, 4.073, 11.468], [0.193, 4.722, 11.895], [-4.529, 4.596, 11.99], [-1.31, 2.419, 12.345], [-1.909, 8.716, 12.388], [-12.479, 6.536, 12.552], [-7.286, 7.835, 12.516], [-9.524, 6.342, 12.573], [-6.821, 4.848, 13.608], [-9.476, 8.74, 13.718], [0.768, 6.693, 13.808], [-1.984, 6.636, 14.202], [-5.741, 7.051, 14.234], [-2.831, 2.942, 14.228], [-8.766, 11.025, 14.351], [-9.184, 4.578, 14.378], [1.252, 2.524, 14.441], [-0.94, 1.118, 14.639], [-4.035, 5.27, 14.661], [-0.851, 4.455, 14.661], [-10.992, 6.36, 14.778], [-3.696, 8.542, 14.713], [-6.912, 9.313, 14.793], [-5.149, 2.518, 14.928], [-8.084, 6.688, 15.136], [2.057, 4.682, 15.276], [-6.63, 4.614, 16.324], [-9.618, 8.75, 16.418], [0.595, 6.788, 16.457], [-2.267, 6.426, 16.612], [-2.492, 3.158, 16.619], [-5.403, 7.286, 16.667], [-8.298, 11.384, 16.743], [0.631, 2.235, 16.755], [-5.2, 10.513, 16.766], [-3.326, 8.731, 17.053], [-0.423, 4.608, 17.025], [-10.621, 6.647, 17.174], [-4.332, 4.957, 17.056], [-1.408, 0.813, 17.065], [-7.277, 9.014, 17.108], [-5.229, 2.639, 17.727], [2.063, 4.662, 17.811], [-8.118, 6.698, 17.827], [-3.014, 4.421, 19.016], [-0.114, 0.295, 19.069], [-5.92, 8.51, 19.055], [-7.857, 4.052, 19.046], [-0.576, 6.115, 19.01], [-10.794, 8.182, 19.089], [-3.267, 7.309, 19.026], [-0.389, 3.219, 19.043], [-10.576, 5.227, 19.112], [-5.71, 5.595, 19.038], [-2.784, 1.479, 19.03], [-8.626, 9.709, 19.07], [-5.224, 2.621, 20.284], [2.056, 4.682, 20.377], [-8.131, 6.728, 20.35], [-4.334, 4.948, 20.988], [-1.428, 0.848, 21.008], [-7.24, 9.076, 21.009], [-3.341, 8.729, 20.999], [-0.452, 4.629, 20.998], [-10.634, 6.676, 21.032], [-2.27, 6.414, 21.392], [0.631, 2.3, 21.409], [-5.168, 10.517, 21.429], [-2.507, 3.169, 21.396], [-8.332, 11.4, 21.427], [-5.41, 7.268, 21.41], [-6.662, 4.653, 21.751], [0.605, 6.73, 21.737], [-9.57, 8.77, 21.774], [-5.218, 2.605, 23.047], [2.079, 4.664, 23.043], [-8.128, 6.706, 23.073], [-3.958, 5.228, 23.396], [-1.054, 1.109, 23.403], [-6.868, 9.324, 23.411], [-0.82, 4.367, 23.401], [-11.008, 6.406, 23.417], [-3.724, 8.466, 23.406], [-1.899, 6.687, 23.802], [1.013, 2.575, 23.798], [-9.183, 4.605, 23.831], [-2.89, 2.91, 23.793], [-8.704, 11.143, 23.826], [-5.799, 7.009, 23.809], [0.594, 6.754, 24.454], [-9.598, 8.801, 24.472], [-6.683, 4.673, 24.476], [-1.565, 2.381, 25.737], [-7.383, 10.566, 25.774], [-4.486, 6.491, 25.764], [-2.037, 8.182, 25.783], [0.867, 4.075, 25.757], [-9.316, 6.109, 25.791], [-1.826, 5.284, 25.77], [-12.025, 7.328, 25.738], [-4.731, 9.363, 25.791], [-4.256, 3.551, 25.762], [3.017, 5.601, 25.766], [-7.16, 7.641, 25.788], [0.615, 6.732, 26.998], [-9.588, 8.784, 27.01], [-6.667, 4.655, 27.023], [-2.882, 2.871, 27.707], [-8.73, 11.076, 27.726], [-5.814, 6.975, 27.772], [-1.829, 6.687, 27.778], [1.056, 2.555, 27.726], [-9.124, 4.59, 27.763]]}, "structure_relaxed_in_r2scan": {"lattice_angstrom": [[4.37, 6.18, 0.0], [-13.11, 6.18, 0.0], [-3.969, 4.839, 45.098]], "species": ["Mo", "Mo", "Mo", "Mo", "Mo", "Mo", "Mo", "Mo", "Mo", "Mo", "Mo", "Mo", "Mo", "Mo", "Mo", "Mo", "Mo", "Mo", "P", "P", "P", "P", "P", "P", "Mo", "Mo", "Mo", "Al", "Al", "Al", "Al", "Sb", "Sb", "Sb", "Sb", "Sb", "Sb", "Al", "Sb", "Sb", "Al", "Al", "Sb", "Al", "Sb", "Sb", "Al", "Sb", "Al", "Al", "Sb", "Sb", "Al", "Al", "Al", "Al", "Al", "Sb", "Sb", "Sb", "Sb", "Al", "Al", "Al", "Al", "Sb", "Sb", "Sb", "Sb", "Al", "Al", "Al", "Al", "Sb", "Sb", "Sb", "Sb", "Al", "Al", "Al", "Al", "Sb", "Sb", "Sb", "Sb", "Al", "Al", "Al", "Al", "Sb", "Sb", "Sb", "Sb", "Al", "Al", "Al", "Al", "Sb", "Sb", "Sb", "Sb", "Sb", "Al", "Sb", "Sb", "Al", "Al", "Al", "Sb", "Sb", "Al", "Al", "Al", "Sb", "Sb", "Sb", "Al", "Sb", "Sb", "Sb", "Sb", "Al", "Al", "Al", "Al", "Al", "Mo", "Mo", "Al", "P", "P", "P", "P", "P", "P", "Mo", "Mo", "Mo", "Mo", "Mo", "Mo", "Mo", "Mo", "Mo", "Mo", "Mo", "Mo", "Mo", "Mo", "Mo", "Mo", "Mo", "Mo", "P", "P", "P", "P", "P", "P", "Mo", "Mo", "Mo", "Mo", "Mo", "Mo", "Mo", "Mo", "Mo", "Mo", "Mo", "Mo", "Mo", "Mo", "Mo", "Mo", "Mo", "Mo", "P", "P", "P", "P", "P", "P", "Mo", "Mo", "Mo", "Mo", "Mo", "Mo", "Mo", "Mo", "Mo", "Mo", "Mo", "Mo", "Mo", "Mo", "Mo", "Mo", "Mo", "Mo", "P", "P", "P", "P", "P", "P", "Mo", "Mo", "Mo", "Mo", "Mo", "Mo", "Mo", "Mo", "Mo", "Mo", "Mo", "Mo", "Mo", "Mo", "Mo", "Mo", "Mo", "Mo", "P", "P", "P", "P", "P", "P"], "cartesian_positions_angstrom": [[-2.692, 7.708, -17.002], [-5.764, 8.594, -16.974], [0.075, 0.401, -16.955], [-9.924, 5.662, -16.951], [-2.895, 4.457, -16.877], [0.267, 3.584, -16.872], [-9.956, 10.184, -16.652], [0.196, 8.052, -16.614], [-7.09, 6.009, -16.604], [-8.627, 7.995, -15.427], [1.71, 5.953, -15.357], [-5.545, 3.919, -15.408], [-7.212, 10.608, -15.023], [-1.094, 5.617, -14.988], [-4.269, 6.543, -14.914], [-11.387, 7.701, -14.879], [-4.141, 9.665, -14.907], [-1.443, 2.382, -14.861], [-2.144, 7.902, -14.714], [-6.281, 8.204, -14.669], [4.077, 6.201, -14.628], [-9.486, 5.831, -14.552], [-3.244, 4.16, -14.443], [0.643, 3.809, -14.46], [-9.997, 10.211, -13.844], [-7.056, 5.975, -13.878], [0.124, 8.039, -13.792], [-6.753, 3.579, -12.884], [-7.811, 9.056, -12.839], [-4.715, 5.106, -12.67], [0.965, 5.61, -12.647], [-4.419, 7.96, -12.401], [-10.612, 7.977, -12.154], [-2.057, 1.947, -12.14], [3.948, 5.728, -11.807], [-1.601, 7.536, -11.526], [-8.093, 6.604, -11.406], [-6.788, 8.962, -10.226], [0.075, 4.769, -10.045], [-4.319, 4.794, -9.938], [-2.128, 3.286, -9.823], [1.997, 2.97, -9.77], [-8.912, 4.422, -9.711], [-6.465, 3.225, -9.668], [-8.877, 10.525, -9.406], [-6.58, 7.746, -7.737], [0.04, 6.175, -7.715], [-2.19, 1.622, -7.702], [-4.368, 6.245, -7.663], [-8.744, 6.128, -7.646], [-10.954, 7.642, -7.601], [-2.145, 7.73, -7.594], [-0.056, 0.04, -7.552], [-6.555, 9.27, -5.463], [-6.555, 3.09, -5.463], [-10.925, 9.27, -5.463], [-2.185, 3.09, -5.463], [-8.74, 4.635, -5.463], [-4.37, 4.635, -5.463], [-8.74, 10.816, -5.463], [0.0, 4.635, -5.463], [-8.74, 6.18, -3.278], [-4.37, 6.18, -3.278], [0.0, 0.0, -3.278], [0.0, 6.18, -3.278], [-6.555, 7.725, -3.278], [-2.185, 7.725, -3.278], [-10.925, 7.725, -3.278], [-2.185, 1.545, -3.278], [-6.555, 9.27, -1.092], [-6.555, 3.09, -1.092], [-10.925, 9.27, -1.092], [-2.185, 3.09, -1.092], [-8.74, 4.635, -1.092], [-4.37, 4.635, -1.092], [-8.74, 10.816, -1.092], [0.0, 4.635, -1.092], [-8.74, 6.18, 1.092], [-4.37, 6.18, 1.092], [0.0, 0.0, 1.092], [0.0, 6.18, 1.092], [-6.555, 7.725, 1.092], [-2.185, 7.725, 1.092], [-10.925, 7.725, 1.092], [-2.185, 1.545, 1.092], [-6.555, 9.27, 3.278], [-6.555, 3.09, 3.278], [2.185, 3.09, 3.278], [-2.185, 3.09, 3.278], [-8.74, 4.635, 3.278], [-4.37, 4.635, 3.278], [-8.74, 10.816, 3.278], [0.0, 4.635, 3.278], [-8.74, 6.18, 5.463], [-4.37, 6.18, 5.463], [0.0, 0.0, 5.463], [0.0, 6.18, 5.463], [-6.555, 7.725, 5.463], [-2.185, 7.725, 5.463], [-10.925, 7.725, 5.463], [-2.185, 1.545, 5.463], [-8.749, 4.575, 7.558], [-10.877, 9.342, 7.542], [0.02, 4.646, 7.631], [-4.378, 4.619, 7.643], [-2.171, 3.105, 7.66], [-6.591, 9.278, 7.663], [-2.184, 9.236, 7.697], [-8.706, 10.881, 7.697], [-10.987, 7.657, 9.547], [-8.709, 6.191, 9.652], [-0.032, 6.243, 9.757], [-4.472, 6.143, 9.829], [-6.585, 7.746, 9.864], [-2.198, 1.585, 9.878], [-2.256, 7.65, 9.914], [4.238, 6.04, 10.039], [-10.308, 9.804, 11.353], [-8.618, 4.138, 11.417], [0.148, 4.659, 11.904], [-4.553, 4.56, 11.957], [-1.366, 2.372, 12.326], [-1.905, 8.711, 12.38], [-12.574, 6.409, 12.53], [-7.319, 7.791, 12.477], [-9.582, 6.342, 12.554], [-6.81, 4.825, 13.638], [-9.465, 8.726, 13.746], [0.793, 6.589, 13.853], [-1.959, 6.639, 14.254], [-5.733, 7.081, 14.214], [-2.869, 2.945, 14.263], [-8.745, 11.021, 14.345], [-9.253, 4.583, 14.326], [1.197, 2.518, 14.422], [-0.983, 1.116, 14.653], [-4.025, 5.305, 14.609], [-0.798, 4.394, 14.673], [-11.024, 6.369, 14.76], [-3.735, 8.611, 14.718], [-6.901, 9.297, 14.754], [-5.148, 2.486, 14.972], [-8.058, 6.636, 15.123], [2.142, 4.583, 15.32], [-6.621, 4.615, 16.362], [-9.604, 8.757, 16.453], [0.608, 6.737, 16.464], [-2.238, 6.426, 16.635], [-2.5, 3.117, 16.625], [-5.431, 7.274, 16.643], [-8.288, 11.367, 16.724], [0.641, 2.238, 16.745], [-5.17, 10.553, 16.71], [-3.359, 8.714, 17.05], [-0.45, 4.585, 17.054], [-10.643, 6.646, 17.174], [-4.286, 4.984, 17.023], [-1.39, 0.819, 17.085], [-7.223, 9.051, 17.097], [-5.231, 2.647, 17.742], [2.057, 4.665, 17.849], [-8.126, 6.71, 17.832], [-3.008, 4.446, 19.024], [-0.101, 0.311, 19.071], [-5.925, 8.532, 19.06], [-7.853, 4.065, 19.051], [-0.577, 6.139, 19.038], [-10.789, 8.206, 19.108], [-3.312, 7.316, 19.03], [-0.407, 3.216, 19.062], [-10.606, 5.223, 19.11], [-5.696, 5.557, 19.043], [-2.809, 1.472, 19.043], [-8.621, 9.697, 19.082], [-5.225, 2.605, 20.292], [2.065, 4.692, 20.386], [-8.113, 6.722, 20.33], [-4.309, 4.928, 21.01], [-1.407, 0.849, 21.019], [-7.213, 9.068, 21.034], [-3.339, 8.711, 21.012], [-0.434, 4.624, 21.026], [-10.617, 6.664, 21.047], [-2.262, 6.399, 21.421], [0.642, 2.303, 21.442], [-5.154, 10.496, 21.449], [-2.489, 3.162, 21.425], [-8.313, 11.388, 21.457], [-5.385, 7.244, 21.422], [-6.656, 4.654, 21.757], [0.621, 6.736, 21.774], [-9.553, 8.767, 21.787], [-5.206, 2.606, 23.06], [2.088, 4.658, 23.082], [-8.121, 6.697, 23.1], [-3.932, 5.204, 23.413], [-1.021, 1.09, 23.413], [-6.845, 9.303, 23.435], [-0.816, 4.355, 23.424], [-10.998, 6.383, 23.429], [-3.716, 8.445, 23.417], [-1.891, 6.677, 23.822], [1.016, 2.566, 23.831], [-9.182, 4.584, 23.849], [-2.863, 2.892, 23.817], [-8.68, 11.131, 23.851], [-5.778, 7.002, 23.822], [0.612, 6.744, 24.505], [-9.579, 8.79, 24.526], [-6.672, 4.665, 24.514], [-1.547, 2.399, 25.772], [-7.383, 10.579, 25.815], [-4.487, 6.497, 25.786], [-2.019, 8.186, 25.803], [0.878, 4.089, 25.795], [-9.307, 6.118, 25.806], [-1.846, 5.293, 25.799], [-12.049, 7.327, 25.763], [-4.76, 9.353, 25.806], [-4.253, 3.526, 25.79], [3.025, 5.581, 25.796], [-7.164, 7.614, 25.821], [0.605, 6.732, 27.02], [-9.594, 8.797, 27.044], [-6.682, 4.677, 27.032], [-2.825, 2.882, 27.752], [-8.697, 11.089, 27.785], [-5.767, 6.973, 27.814], [-1.833, 6.679, 27.821], [1.052, 2.529, 27.778], [-9.143, 4.548, 27.788]]}}], "notes_on_the_results": {"notes": ["in 1 of its 4 cells the two crystals have mixed, so the interface isn't abrupt: the barrier there is that of the mixed layer found, and not of the contact's own crystal and face, and the interface energy includes the heat of that reaction, as far as this thin cell and short search let it go", "the search could add or remove atoms at the chemical potentials given, as if from a reservoir, and the interface energy includes what that gained; had the two crystals been their only source, with pure elements left over, the same cells would give 1.42 J/m², or less if those elements reacted in turn"]}, "run_times": ["structure search with the learned potential PET-MAD, 4 runs (209 to 231 atoms): 1,215 to 1,680 s each on 16 vCPUs (AMD EPYC).", "r²SCAN relaxation in our DFT code, 4 runs (209 to 231 atoms): 256 to 843 s each on 60 vCPUs (AMD EPYC, Intel Xeon).", "r²SCAN single point in our DFT code (209 atoms): 653 s on 60 vCPUs (AMD EPYC).", "r²SCAN single point in our DFT code, 3 runs (219 to 231 atoms): 140 to 222 s each on 60 vCPUs (AMD EPYC)."]}